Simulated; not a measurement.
{"formula": "CsRb2GeF7", "space_group": "P4/mbm", "property": "relaxed structure and formation energy", "method": {"name": "r²SCAN", "program": "dft", "known_error": "On oxides and halides in our tests, it missed measured formation enthalpies by 0.07 eV per atom and volumes by 1% on average. Its competing phases and elements may have used any of our builds. Put on one zero, their energies agreed within 0.13 meV per atom in nine of ten, but about one magnetic run in fifty ended in another state."}, "notes": ["A learned potential took the relaxation's first steps, and DFT finished it. No distortion of lower symmetry was looked for, except any that an order of spins or orbitals brings, so the crystal may be unstable against one.", "The hull is built from a list of measured and predicted phases of these elements, in the same method. Most of those were relaxed by a learned potential and then loosely by DFT, which in a few left the potential's cell as it was.", "A label such as F1 counts that element's sites, in the structure's order.", "The formation energy is relative to bcc Cs, bcc Rb, diamond Ge and F₂ molecules.", "Our list of phases has no other structure of this formula, so none was compared.", "The gap of a halide in r²SCAN is typically 25 to 35% too narrow, by our tests."], "values": {"formation_energy_eV_per_atom": -2.992, "energy_above_hull_meV_per_atom": 0, "cohesive_energy_eV_per_atom": 4.1, "band_gap_eV": 5.46, "gap_is_direct": true, "least_direct_gap_eV": 5.46, "density_g_per_cm3": 4.3, "volume_Å3_per_atom": 17.88, "magnetic_order": "none", "dimensions_of_bonding": 3, "is_polar": false, "nearest_neighbours_Å": {"Ge–F": 1.8, "Rb–F": 2.83, "Cs–F": 2.96}, "neighbours": {"Cs": "6 F (2 at 2.96 and 4 at 3.08 Å) [CsF₆ octahedron; 8 more F at 3.55 Å]", "Rb": "10 F at 2.83 to 3.05 Å", "Ge": "6 F (2 at 1.80 and 4 at 1.81 Å) [GeF₆ octahedron]", "F1": "4 Rb at 2.95 Å and 2 Cs at 2.96 Å", "F2": "1 Ge at 1.80 Å, 2 Rb at 2.99 Å and 2 Cs at 3.08 Å", "F3": "1 Ge at 1.81 Å and 3 Rb (1 at 2.83 and 2 at 3.05 Å)"}, "shortest_distances_of_other_pairs_Å": {"Rb–Ge": 3.7}, "lowest_mixture_of_other_formulas": [{"formula": "Rb3GeF7", "space_group": "P4/mbm", "share_of_atoms": 0.5, "formation_energy_eV_per_atom": -2.981, "structure_is_from": "the Materials Project"}, {"formula": "Cs2GeF6", "space_group": "Fm-3m", "share_of_atoms": 0.409, "formation_energy_eV_per_atom": -3.017, "structure_is_from": "the Materials Project"}, {"formula": "RbF", "space_group": "Fm-3m", "share_of_atoms": 0.091, "formation_energy_eV_per_atom": -2.87, "structure_is_from": "the Materials Project"}], "energy_above_that_mixture_meV_per_atom": -6}, "structure": {"cell": {"a": 8.144, "c": 5.929}, "sites": [["Cs", "2a", 0, 0, 0], ["Rb", "4h", 0.1924, 0.6924, 0.5], ["Ge", "2d", 0, 0.5, 0], ["F", "2b", 0, 0, 0.5], ["F", "4g", 0.1561, 0.6561, 0], ["F", "8k", 0.3904, 0.8904, 0.2183]], "relaxed_in": "r²SCAN", "before_relaxation": {"source": "a guess, made by putting other elements into another crystal's structure, and relaxing or resizing it with learned potentials", "space_group": "P4/mbm", "cell": {"a": 8.158, "c": 5.91}, "sites": [["Cs", "2a", 0, 0, 0], ["Rb", "4h", 0.1889, 0.6889, 0.5], ["Ge", "2d", 0, 0.5, 0], ["F", "2b", 0, 0, 0.5], ["F", "4g", 0.1559, 0.6559, 0], ["F", "8k", 0.39, 0.89, 0.2189]]}}, "notes_on_the_results": {"notes": ["The relaxed crystal is itself among the listed phases, one built by analogy with a form of CsRb₂SiF₇.", "No moments survive from a start with parallel spins.", "The band gap is direct, at Γ."]}, "run_times": {"relaxation_and_ground_state": ["The learned potential PET-MAD, first guess at the structure, which DFT may not use (22 atoms): 8 s on 4 vCPUs (AMD EPYC).", "r²SCAN single point, 2 runs (22 atoms): 32 s (175 k-points) and 34 s (24 k-points, spin-polarised) on 4 vCPUs (Intel Xeon).", "r²SCAN relaxation (22 atoms, 24 k-points, 5 steps): 20 s on 4 vCPUs (Intel Xeon).", "r²SCAN single point with band energies (22 atoms, 24 k-points, bands at 58 k-points): 13 s on 16 vCPUs (Intel Xeon).", "r²SCAN single point with band energies (22 atoms, 24 k-points, bands at 5 k-points): 13 s on 4 vCPUs (Intel Xeon).", "Together these used 11 vCPU-minutes."]}}